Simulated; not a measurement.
{"formula": "Ag2MgSiS4", "space_group": "I-42m", "property": "second-order optical susceptibility", "method": {"name": "r²SCAN perturbation theory to third order, for the electrons at low frequency with the ions held", "program": "The DFT code, with our own scripts for the figures over directions", "known_error": "In our tests on 17 crystals with gaps over 1.5 eV in r²SCAN, a main entry was typically 15% from the one measured with infrared light and at worst 3 times it, in NaNO₂, and small entries were far rougher."}, "notes": ["The response has local fields but no excitons, and keeps r²SCAN's own gap, which is about 2.1 eV on its k-mesh, though a mesh can miss the band edges.", "d is half of χ⁽²⁾, in Voigt's notation with x, y and z along a, b and c. Symmetry, and Kleinman's at low frequency, gives the entries that aren't listed, and all change sign in the inverted crystal.", "A powder's d is Kurtz and Perry's root mean square over orientations, which ignores phase matching. The largest d is a size, without its sign.", "The remaining notes are on the crystal's structure and ground state.", "r²SCAN puts Cu's and Ag's filled d levels too high, so such a compound's gap is typically 0.6 to 1.1 eV too narrow, and can close."], "structure": {"cell": {"a": 5.467, "c": 11.603}, "sites": [["Ag", "4d", 0, 0.5, 0.25], ["Mg", "2a", 0, 0, 0], ["Si", "2b", 0, 0, 0.5], ["S", "8i", 0.2238, 0.2238, 0.3916]], "relaxed_in": "r²SCAN", "starting_structure": "a calculated one, made by putting other elements into a structure from the Materials Project or the Crystallography Open Database and relaxing it with the learned potential PET-OMat"}, "values": {"powder_d_pm_per_V": 2.2, "largest_d_with_pump_and_harmonic_polarised_alike_pm_per_V": 3.01, "light_polarised_for_that_d": "at θ = 55° from z and φ = 45° from x", "d_pm_per_V": {"d14": -2.6}, "refractive_indices_for_light_polarised": {"across c": 2.248, "along c": 2.393}, "miller_ratio_pm_per_V": 0.028}, "ground_state": {"method": "r²SCAN", "program": "dft", "energy_above_hull_meV_per_atom": 29, "magnetic_order": "none"}, "notes_on_the_results": {"notes": ["Miller's ratio is the powder's d over the cube of the mean linear susceptibility. The run bounds its own numerical error at 0.02 pm/V in an entry of d."]}, "run_times": {"this_property": ["r²SCAN DFPT Raman tensors and χ⁽²⁾ with their ground state (8 atoms, 5×5×5 k-mesh, 6×6×6 k-mesh for the density and further k-points of its own for the field's response): 52 s on 16 vCPUs (AMD EPYC)."]}}